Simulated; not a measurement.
{"formula": "FeP4", "space_group": "C2/c", "property": "surface energy and band edges", "of": {"face": "(0 1 0)", "termination": "FeP2, with 2 P at 0.20 Å beneath it as cut"}, "method": {"name": "r²SCAN on a slab, with HSE06 for the band edges that are marked so", "program": "dft", "known_error": "In our tests on ten faces, ionisation energies were on average 0.4 eV off in HSE06 and 0.8 in r²SCAN, and up to 1.1 and 1.7 too low (MgO), and seven faces' affinities 0.3 and 0.4 eV off on average, and up to 0.9 and 1.2; the surface energy is untested."}, "notes": ["The slab has no spin, so any moment that Fe would take up at the face is left out.", "The band edges given are the crystal's own.", "Broken P–P bonds may be left dangling, and a face that rebonds can have a far lower energy and other band edges.", "The surface stress is rough: in our test on one face of a metal, it went from 0.8 to 1.9 N/m with the mesh and the thickness.", "The slab is bare and stoichiometric. A learned potential (PET-OMat) chose its cut and starting positions, from which r²SCAN relaxed it, with its middle held. A reconstruction may have been missed.", "The remaining notes are on the crystal's structure and ground state.", "The gap in r²SCAN is typically 20 to 30% too narrow, by our tests."], "caution": "Some of these results are doubtful; see the notes after them.", "structure": {"cell": {"a": 5.044, "b": 10.38, "c": 11.067, "beta": 91.23}, "sites": [["Fe", "4c", 0.25, 0.25, 0], ["Fe", "4e", 0, 0.576, 0.25], ["P", "8f", 0.0395, 0.407, 0.5498], ["P", "8f", 0.0605, 0.1032, 0.5241], ["P", "8f", 0.2009, 0.0721, 0.7161], ["P", "8f", 0.201, 0.2326, 0.2075]], "relaxed_in": "r²SCAN", "starting_structure": "a measured one from the Crystallography Open Database", "slab": {"atoms": 60, "thickness_A": 15.6, "surface_cell": {"a": 5.04, "b": 11.07, "gamma": 88.8}}}, "values": {"surface_energy_J_per_m2": 1.65, "ionisation_energy_eV": 5.33, "electron_affinity_eV": 4.23, "ionisation_energy_hse06_eV": 5.67, "electron_affinity_hse06_eV": 3.94, "work_function_eV": 5.14, "gap_at_face_eV": 0.0, "tensile_surface_stress_averaged_over_directions_N_per_m": 0.1, "outer_atoms_move_out_from_slab_middle_A": {"Fe": -0.28, "P": 0.05}}, "ground_state": {"method": "r²SCAN", "program": "dft", "energy_above_hull_meV_per_atom": 0, "magnetic_order": "none"}, "notes_on_the_results": {"notes": ["The face has states of its own at the Fermi level. Moments or a larger reconstruction could open a gap and lower the energy.", "The band edges in HSE06 rest on its gap for the crystal, of 1.73 eV. If this gap lies between the filled and the empty d levels of Fe, HSE06 may overstate it, since in pyrite it sets such levels over 1 eV farther apart than GW does (Zhang and Jiang, 2021, Front. Chem. 9, 747972).", "HSE06 was run on a mesh that is coarse for a slab with no gap, so its band edges are less sure.", "The surface stress isn't converged with thickness: a thinner slab gives 0.3 N/m.", "The cut breaks 7.2 Fe–P (2.18 Å) and 7.2 P–P (2.25 to 2.29 Å) bonds per nm², for the two new faces together."]}, "run_times": {"this_property": ["The learned potential PET-OMat, first guess at the structure, which DFT may not use (20 atoms): 12 s on 4 vCPUs (AMD EPYC).", "The learned potential PET-OMat, screening and relaxations of candidate slabs, 4 runs: from 78 s (at most 128 atoms, 1 face) to 14 min (at most 128 atoms, 15 faces) on 16 vCPUs (AMD EPYC), summing to 19 min.", "r²SCAN single point, 13 runs: from 10 s (40 atoms, 8 k-points, cell with vacuum) to 3.1 min (120 atoms, 30 k-points, cell with vacuum) on 16 vCPUs (AMD EPYC), summing to 13 min.", "r²SCAN single point, 2 runs (20 atoms): 10 s (48 k-points) and 18 s (16 k-points, cell with vacuum) on 4 vCPUs (AMD EPYC).", "r²SCAN relaxation in a fixed cell, 9 runs (cell with vacuum): from 11 s (20 atoms, 12 k-points, 5 steps) to 4.8 min (60 atoms, 32 k-points, 14 steps) on 16 vCPUs (AMD EPYC), summing to 13 min.", "HSE06 single point with band energies (20 atoms, 75 k-points, bands at 5 k-points): 45 s on 16 vCPUs (AMD EPYC).", "r²SCAN single point with band energies, 2 runs (20 atoms, bands at 1 k-point): 8 s (24 k-points) and 14 s (75 k-points) on 4 vCPUs (AMD EPYC).", "r²SCAN single point with band energies, 2 runs (cell with vacuum): 1.8 min (60 atoms, 55 k-points, bands at 22 k-points) and 3.7 min (120 atoms, 30 k-points, bands at 14 k-points) on 16 vCPUs (AMD EPYC).", "HSE06 single point, 3 runs (cell with vacuum): from 39 s (20 atoms, 16 k-points) to 6.3 min (80 atoms, 6 k-points) on 16 vCPUs (AMD EPYC), summing to 9.6 min.", "Together these used 16 vCPU-hours.", "These runs were for 3 cuts of its faces together."]}}